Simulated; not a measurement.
{"formula": "Gd3RuO7", "space_group": "Cmc2_1", "property": "magnetic ground state among collinear orders", "method": {"name": "r²SCAN", "program": "dft", "known_error": "On compounds whose moments are Gd's in our tests, it told rightly whether a magnet has a net moment or is an antiferromagnet in 74 of 88, and gave a net moment to 14 of the 68 antiferromagnets. Its competing phases and elements may have used one too. Put on one zero, their energies agreed within 0.13 meV per atom in nine of ten, but about one magnetic run in fifty ended in another state."}, "notes": ["The moments are spins alone, and a site's is that within a sphere whose radius is about 0.4 of its atom's shortest bond. That holds only a third to three quarters of a 4d or 5d ion's spin.", "A label such as Gd1 counts that element's sites, in the structure's order."], "caution": "Some of these results are doubtful; see the notes after them.", "values": {"magnetic_order": "ferrimagnetic", "kind_of_order_is_decided_in_this_method": false, "net_moment_μB_per_formula_unit": 7.0, "magnetisation_T": 0.56, "site_moments_μB": {"Gd1": [6.87, -6.87], "Gd2": [6.84, -6.84], "Ru": [1.51, -1.51], "O3": [0.17, -0.17], "O2": [0.08, -0.08]}, "list_of_orders": [{"order": "spins opposed in none of the Ru–Ru pairs at 3.71 Å, all at 6.45 Å, all of the Gd–Gd pairs at 3.69 Å, none at 3.71 Å, none at 3.73 Å and all at 3.83 Å", "energy_meV_per_magnetic_atom": -7.7}, {"order": "spins opposed in none of the Ru–Ru pairs at 3.71 Å, none at 6.45 Å, none of the Gd–Gd pairs at 3.69 Å, none at 3.71 Å, all at 3.73 Å and none at 3.83 Å", "energy_meV_per_magnetic_atom": -6.4}, {"order": "spins opposed in all of the Ru–Ru pairs at 3.71 Å, none at 6.45 Å, all of the Gd–Gd pairs at 3.69 Å, all at 3.71 Å, half at 3.73 Å and all at 3.83 Å", "energy_meV_per_magnetic_atom": -6.3}, {"order": "the ground state's order (spins opposed in all of the Ru–Ru pairs at 3.71 Å, none at 6.45 Å, half of the Gd–Gd pairs at 3.69 Å, all at 3.71 Å, half at 3.73 Å and half at 3.83 Å)", "energy_meV_per_magnetic_atom": -6.0}, {"order": "Gd opposed to Ru", "energy_meV_per_magnetic_atom": -2.4}, {"order": "parallel spins", "energy_meV_per_magnetic_atom": 0}]}, "structure": {"cell": {"a": 10.626, "b": 7.397, "c": 7.38}, "sites": [["Gd", "4a", 0, 0.0333, 0], ["Gd", "8b", 0.2247, 0.2984, 0.2572], ["Ru", "4a", 0, 0.4988, 0.5088], ["O", "4a", 0, 0.416, 0.2586], ["O", "8b", 0.1255, 0.3063, 0.9695], ["O", "8b", 0.1304, 0.3254, 0.5485], ["O", "8b", 0.1327, 0.0243, 0.2569]], "relaxed_in": "r²SCAN", "starting_structure": "a calculated one from the Materials Project"}, "ground_state": {"method": "r²SCAN", "program": "dft", "energy_above_hull_meV_per_atom": 0}, "notes_on_the_results": {"notes": ["By their coarse meshes of k-points, the list's energies can be several meV off.", "The crystal's relaxation began in space group Cmcm with 22 atoms in the primitive cell, and didn't keep that symmetry.", "The magnetic order is undecided, since the lowest states are too close to rank with confidence. One of them has a net moment of 14.0 μB per formula unit, and the values are for another. Ru spins are opposed in all of the Ru–Ru pairs at 3.69 Å. Gd spins are opposed in 3/4 of the Gd1–Gd2 pairs at 3.63 Å and in 1/4 at 3.65 Å. The pairs of Ru spins that O bridges at over 140° are Ru–O–Ru at 3.69 Å (143°), all opposed.", "This is the lowest state found from 48 collinear starts. The list's distances and energies, per Gd or Ru atom, are from rougher runs with fewer k-points, on the structure relaxed from parallel spins. With the two compared states relaxed and with the full k-points, this state lies 11.7 meV per Gd or Ru atom below parallel spins. The order that is lowest in the list ends 4.0 meV per Gd or Ru atom above this one. The list leaves out further states, from −6.1 up.", "Without a U, the gap in r²SCAN of a compound with moments on an open d shell can be several times too narrow.", "The ground state leaves out spin–orbit coupling, which is strong on Ru, and can change or remove the moments, and with them the order and any gap."]}}